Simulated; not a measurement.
{"formula": "Rb3H6TeO6Cl3", "space_group": "R-3c", "property": "Raman spectrum", "method": {"name": "harmonic modes at Γ, from force constants, Born charges and Raman tensors by perturbation theory in r²SCAN, with Placzek's formula for a powder's areas at 532 nm and 300 K, off resonance", "program": "The DFT code, with our own scripts for the modes, their symmetries and their areas", "known_error": "In our tests on 40 insulators, half of 110 measured Raman lines were met within 1.4%, and nine in ten within 7%; the line of largest area was the one that is measured strongest in 8 of 10 crystals (whose spectra we took from memory), and no efficiency was set against a measured one."}, "notes": ["Strongest means of largest area. Widths aren't calculated, and a narrow line may stand taller.", "Only a few kinds of bond are examined in naming a mode's motion, so it may also stretch others.", "The values leave out spin–orbit coupling.", "The remaining notes are on the crystal's structure and ground state.", "The gap in r²SCAN is typically 20 to 30% too narrow, by our tests."], "caution": "Some of these results are doubtful; see the notes after them.", "values": {"lines_allowed_by_symmetry": 26, "strongest_line_cm-1": 628, "strongest_line_percent_of_area": 28, "strongest_line_efficiency_1e-9_per_cm_per_sr": 91, "total_efficiency_1e-9_per_cm_per_sr": 330, "lines": [{"frequency_cm-1": 32, "symmetry": "Eg", "area_percent_of_strongest": null, "kinetic_energy_and_motion": "Rb 94%"}, {"frequency_cm-1": 54, "symmetry": "Eg", "area_percent_of_strongest": 4, "kinetic_energy_and_motion": "Rb 50%, Cl 31%, O 19%"}, {"frequency_cm-1": 74, "symmetry": "Eg", "area_percent_of_strongest": 2, "kinetic_energy_and_motion": "Rb 50%, Cl 45%"}, {"frequency_cm-1": 79, "symmetry": "A1g", "area_percent_of_strongest": "<1", "kinetic_energy_and_motion": "Rb 91%"}, {"frequency_cm-1": 80, "symmetry": "Eg", "area_percent_of_strongest": 2, "kinetic_energy_and_motion": "Rb 40%, O 37%, Cl 21%"}, {"frequency_cm-1": 103, "symmetry": "Eg", "area_percent_of_strongest": "<1", "kinetic_energy_and_motion": "O 53%, Rb 41%"}, {"frequency_cm-1": 127, "symmetry": "Eg", "area_percent_of_strongest": 3, "kinetic_energy_and_motion": "O 54%, Cl 36%"}, {"frequency_cm-1": 133, "symmetry": "A1g", "area_percent_of_strongest": 2, "kinetic_energy_and_motion": "Cl 49%, O 41%"}, {"frequency_cm-1": 151, "symmetry": "Eg", "area_percent_of_strongest": "<1", "kinetic_energy_and_motion": "Cl 76%, O 23%"}, {"frequency_cm-1": 155, "symmetry": "Eg", "area_percent_of_strongest": 8, "kinetic_energy_and_motion": "Cl 81%, Rb 17%"}, {"frequency_cm-1": 193, "symmetry": "A1g", "area_percent_of_strongest": 2, "kinetic_energy_and_motion": "O 54%, Cl 42%"}, {"frequency_cm-1": 329, "symmetry": "A1g", "area_percent_of_strongest": 11, "kinetic_energy_and_motion": "O 93%; bends H₆TeO₆ groups"}, {"frequency_cm-1": 339, "symmetry": "Eg", "area_percent_of_strongest": 16, "kinetic_energy_and_motion": "O 88%; bends H₆TeO₆ groups"}, {"frequency_cm-1": 345, "symmetry": "Eg", "area_percent_of_strongest": 27, "kinetic_energy_and_motion": "O 89%; bends H₆TeO₆ groups"}, {"frequency_cm-1": 567, "symmetry": "Eg", "area_percent_of_strongest": 8, "kinetic_energy_and_motion": "H 69%, O 31%; bends H₆TeO₆ groups"}, {"frequency_cm-1": 599, "symmetry": "Eg", "area_percent_of_strongest": "<1", "kinetic_energy_and_motion": "O 75%, H 24%; stretches Te–O antisymmetrically"}, {"frequency_cm-1": 606, "symmetry": "Eg", "area_percent_of_strongest": "<1", "kinetic_energy_and_motion": "O 86%; stretches Te–O antisymmetrically"}, {"frequency_cm-1": 628, "symmetry": "A1g", "area_percent_of_strongest": 100, "kinetic_energy_and_motion": "O 97%; stretches Te–O symmetrically"}, {"frequency_cm-1": 653, "symmetry": "Eg", "area_percent_of_strongest": 6, "kinetic_energy_and_motion": "H 92%; bends H₆TeO₆ groups"}, {"frequency_cm-1": 692, "symmetry": "A1g", "area_percent_of_strongest": "<1", "kinetic_energy_and_motion": "H 96%; bends H₆TeO₆ groups"}, {"frequency_cm-1": 1095, "symmetry": "Eg", "area_percent_of_strongest": 1, "kinetic_energy_and_motion": "H 92%; bends H₆TeO₆ groups"}, {"frequency_cm-1": 1102, "symmetry": "A1g", "area_percent_of_strongest": 1, "kinetic_energy_and_motion": "H 95%; bends H₆TeO₆ groups"}, {"frequency_cm-1": 1104, "symmetry": "Eg", "area_percent_of_strongest": 3, "kinetic_energy_and_motion": "H 91%; bends H₆TeO₆ groups"}, {"frequency_cm-1": 3358, "symmetry": "Eg", "area_percent_of_strongest": 80, "kinetic_energy_and_motion": "H 94%; stretches O–H"}, {"frequency_cm-1": 3405, "symmetry": "Eg", "area_percent_of_strongest": 23, "kinetic_energy_and_motion": "H 94%; stretches O–H"}, {"frequency_cm-1": 3438, "symmetry": "A1g", "area_percent_of_strongest": 56, "kinetic_energy_and_motion": "H 94%; stretches O–H"}], "optical_modes_by_where_symmetry_allows_them": {"Raman": "8A1g + 18Eg", "infrared": "10A2u + 19Eu", "neither Raman nor infrared": "9A1u + 10A2g"}, "mean_electronic_permittivity": 2.42}, "structure": {"cell": {"a": 14.614, "c": 10.533}, "sites": [["Rb", "18e", 0.4539, 0, 0.25], ["H", "36f", 0.0599, 0.1459, 0.3469], ["Te", "6b", 0, 0, 0], ["Cl", "18e", 0.2349, 0, 0.25], ["O", "36f", 0.022, 0.1197, 0.8995]], "relaxed_in": "r²SCAN", "starting_structure": "a calculated one from the Materials Project"}, "ground_state": {"method": "r²SCAN", "program": "dft", "energy_above_hull_meV_per_atom": 0, "magnetic_order": "none"}, "notes_on_the_results": {"notes": ["Its lines under 50 cm⁻¹ aren't counted among the strongest, in the shares or in the efficiencies. They lie close to the laser's own line, and their areas go nearly as the inverse square of an unsure frequency. As calculated, and in percent of the strongest line above 50 cm⁻¹, the area is 5 at 32 cm⁻¹.", "The line at 3358 cm⁻¹ is 80% as strong as the strongest, so a small error could make them change places.", "In the vibration at 628 cm⁻¹, with the largest move of an atom taken as 0.1 Å, the first-order changes of length include +0.10 Å for Te–O (1.93 Å long) and −0.05 to −0.02 Å for Rb–O (3.01 to 3.54 Å long, and changing most at 3.01).", "The lowest frequency is too near zero to tell whether the crystal would distort, since for such a vibration a real one under 21 cm⁻¹ can't be told from an imaginary one.", "An imaginary mode, A2u at 15i cm⁻¹, isn't Raman-active, and so isn't among the lines.", "Its harmonic spectrum, by frozen waves, has a mode of 15i cm⁻¹ at Γ, so the crystal may distort at 0 K, and all of this is for the undistorted structure."]}, "run_times": {"this_property": ["r²SCAN DFPT Γ-point phonons, permittivity and Born charges with their ground state (38 atoms, 3×3×3 k-mesh): 19 min on 16 vCPUs (AMD EPYC).", "r²SCAN DFPT Raman tensors and χ⁽²⁾ with their ground state (38 atoms, 2×2×2 k-mesh, further k-points of its own for the field's response): 90 s on 16 vCPUs (Intel Xeon).", "Together these used 5.4 vCPU-hours."]}}